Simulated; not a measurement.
{"formula": "Zn3Sn", "space_group": "P-1", "property": "Bader charges", "method": {"name": "r²SCAN, with Bader's analysis of the density", "program": "our DFT code", "known_error": "In our tests on over 100 crystals, our DFT code's and VASP's mean charges of an element differed by 0.01 e in the median, and by about 0.3 e at most, in perchlorates, where our DFT code's match a calculation with all the electrons."}, "notes": ["A Bader charge is not an oxidation state: in a salt it's usually smaller, and in an alloy it also counts how the atoms share the space.", "Our own script averages the atoms' charges, and gives any maximum of the density on a bond between two like atoms of a non-metal or metalloid to those atoms.", "Electrons between the atoms, as in an electride, count as an atom's unless the density has a maximum there.", "The values leave out spin–orbit coupling.", "The remaining notes are on the crystal's structure and ground state.", "r²SCAN puts grey tin, the reference for Sn, about 0.1 eV per atom too far below white tin, the metal (against the real difference in Mehl et al., arXiv:2010.07168). So a metal's formation energy can be about 0.1 eV too high for each Sn atom, as our fit to measured intermetallics also finds, with a wide scatter. That changes its energy above the hull only where elemental Sn is a competing phase."], "caution": "The crystal's structure or ground state is in some doubt; see the notes after the results.", "structure": {"cell": {"a": 4.47, "b": 6.148, "c": 6.324, "alpha": 114.44, "beta": 108.42, "gamma": 93.45}, "sites": [["Zn", "2i", 0.2503, 0.36, 0.3046], ["Zn", "2i", 0.2242, 0.8281, 0.6392], ["Zn", "2i", 0.2883, 0.4345, 0.7714], ["Sn", "2i", 0.212, 0.8438, 0.1807]], "relaxed_in": "r²SCAN", "starting_structure": "a calculated one from the Materials Project"}, "values": {"mean_charges_e": {"Zn": 0.02, "Sn": -0.05}, "mean_basin_volumes_Å3": {"Zn": 16.1, "Sn": 25.0}}, "ground_state": {"method": "r²SCAN", "program": "our DFT code", "energy_above_hull_meV_per_atom": 120, "magnetic_order": "none"}, "notes_on_the_results": {"notes": ["The remaining notes are on the crystal's structure and ground state.", "The crystal's relaxation moved far from the starting structure.", "Started from a learned potential's guess instead, DFT relaxes the crystal into another form, with space group P-1 and 18.98 Å³ per atom, which is 31 meV per atom lower.", "Another structure of this formula, one from the Materials Project in space group P-1 too but with its atoms arranged differently, lies 41 meV per atom below the crystal."]}, "run_times": {"this_property": ["Our DFT code, r²SCAN single point with Bader charges (8 atoms, 640 k-points): 9 s on 16 vCPUs (AMD EPYC)."]}}